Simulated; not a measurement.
{"formula": "KPuO2", "space_group": "P6_3/mmc", "property": "relaxed structure and formation energy", "method": {"name": "r²SCAN", "program": "dft", "known_error": "On compounds of Pa to Cm in our tests, with or without rVV10, it missed over 50 measured formation enthalpies by 0.07 to 0.08 eV per atom and 147 volumes by 2.2% on average."}, "notes": ["A learned potential took the relaxation's first steps, and DFT finished it. No distortion of lower symmetry was looked for, except any that an order of spins or orbitals brings, so the crystal may be unstable against one.", "The values with spin–orbit coupling rest on a further run, with no atom moved and the spins started along c. All the others leave it out. With Pa to Cm we haven't tested the coupling's effect on the formation energy against measurement, and it can differ much between functionals and between programs.", "The hull is built from a list of measured and predicted phases of these elements, in the same method. Most of those were relaxed by a learned potential and then loosely by DFT, which in a few left the potential's cell as it was.", "In our tests the cohesive energies of Th to Cm missed by up to 1 eV per atom.", "The density takes Pu's mass number as 244.", "The formation energy is relative to bcc K, distorted δ-Pu (not its usual form, antiferromagnetic in r²SCAN, unlike the real metal) and O₂ molecules.", "A partly filled 5f shell has several states in r²SCAN, and a calculation can end in one that is up to 0.1 eV per atom above the lowest, with another gap and another ranking of the magnetic orders.", "The moments on plutonium are the spins alone, without the orbital moment, which opposes the spin and is usually as large or larger. The real moments on plutonium, and their order, may be quite different, or they may vanish. With five 5f electrons plutonium's real moment is about 1 μB at most, and with six it is zero, so a larger spin here doesn't mean a larger real moment.", "Plutonium has no stable isotope, so this crystal is radioactive.", "r²SCAN can choose the wrong magnetic order, or give one to a crystal that really has none."], "caution": "Some of these results are doubtful; see the notes after them.", "structure": {"cell": {"a": 3.592, "c": 12.458}, "sites": [["K", "2c", "1/3", "2/3", 0.25], ["Pu", "2a", 0, 0, 0], ["O", "4f", "1/3", "2/3", 0.595]], "relaxed_in": "r²SCAN", "before_relaxation": {"source": "a calculated one from the Alexandria database", "space_group": "P6_3/mmc", "cell": {"a": 3.568, "c": 12.587}, "sites": [["K", "2c", "1/3", "2/3", 0.25], ["Pu", "2a", 0, 0, 0], ["O", "4f", "1/3", "2/3", 0.593]]}}, "values": {"formation_energy_eV_per_atom": -2.715, "energy_above_hull_meV_per_atom": 5, "cohesive_energy_eV_per_atom": 5.16, "band_gap_eV": 0.37, "gap_is_direct": false, "least_direct_gap_eV": 0.46, "density_g_per_cm3": 7.52, "volume_Å3_per_atom": 17.4, "magnetic_order": "ferromagnetic", "kind_of_order_is_decided_in_this_method": false, "net_moment_μB_per_formula_unit": 5.0, "formation_energy_with_spin_orbit_eV_per_atom": -2.699, "band_gap_with_spin_orbit_eV": 0.33, "dimensions_of_bonding": 3, "is_polar": false, "nearest_neighbours_Å": {"Pu–O": 2.39, "K–O": 2.83}, "neighbours": {"K": "6 O at 2.83 Å [KO₆ trigonal prism]", "Pu": "6 O at 2.39 Å [PuO₆ octahedron, angles 82 to 98°]", "O": "3 Pu at 2.39 Å and 3 K at 2.83 Å"}, "shortest_distances_of_other_pairs_Å": {"K–K": 3.59, "Pu–Pu": 3.59, "K–Pu": 3.74}, "lowest_mixture_of_other_formulas": [{"formula": "Pu5O9", "space_group": "P-1", "share_of_atoms": 0.583, "formation_energy_eV_per_atom": -3.558, "structure_is_by_analogy": true}, {"formula": "K2PuO3", "space_group": "C2/c", "share_of_atoms": 0.25, "formation_energy_eV_per_atom": -2.559, "structure_is_by_analogy": true}, {"formula": "K", "share_of_atoms": 0.167}], "energy_above_that_mixture_meV_per_atom": 1}, "notes_on_the_results": {"notes": ["Through its 6 O, Pu shares edges with 6 Pu. That count leaves out K.", "The crystal lies 5 meV per atom above another structure of this formula, one from Alexandria in space group R-3m. That structure has a formation energy of −2.720 eV per atom and 17.4 Å³ per atom, and is listed with 4 atoms in its primitive cell. On its own mesh of k-points, that structure's gap is 0.9 eV in r²SCAN (a full calculation may find another magnetic order, and a gap that differs by about 1 eV).", "The magnetic order is undecided, since the lowest states are too close to rank with confidence.", "A distortion to a lower symmetry strains the crystal by up to 0.7% and shifts atoms by up to 0.03 Å, which is averaged out in the structure that is given. Before that averaging, Pu has 6 O (4 at 2.37 and 2 at 2.42 Å).", "The band gap is indirect, from Γ to a point near k = (0.33, 0.31, 0). Both edges of the gap belong to the majority spin. The least direct gap within one spin lies at Γ. r²SCAN puts the filled 5f levels of plutonium too high and the empty ones too low, so the real gap may be much wider than r²SCAN's, as it was by 1.5 to 2 eV in our tests of three dioxides. Here k is in the reciprocal axes of the conventional cell.", "Spin–orbit coupling changes the gap by at most a third, and on average narrows the direct gaps by under a third of the least one, so the bands are taken not to be inverted by it."]}, "run_times": {"relaxation_and_ground_state": ["The learned potential PET-OMat, first guess at the structure, which DFT may not use (8 atoms): 10 s on 4 vCPUs (AMD EPYC).", "r²SCAN single point, 22 runs (spin-polarised): from 15 s (8 atoms, 98 k-points) to 8.4 min (16 atoms, 48 k-points, light settings) on 4 vCPUs (Intel Xeon), summing to 44 min.", "r²SCAN single point, 9 runs (spin-polarised): from 22 s (32 atoms, 48 k-points, light settings) to 2.3 min (16 atoms, 216 k-points) on 16 vCPUs, summing to 12 min.", "r²SCAN relaxation, 5 runs (spin-polarised): from 66 s (8 atoms, 363 k-points, 6 steps) to 3.7 min (32 atoms, 36 k-points, 9 steps) on 16 vCPUs (Intel Xeon), summing to 11 min.", "r²SCAN single point with band energies (8 atoms, 324 k-points, bands at 183 k-points, spin-polarised): 26 s on 16 vCPUs (AMD EPYC).", "r²SCAN single point with band energies, 2 runs (8 atoms, spin-polarised): 47 s (96 k-points, bands at 15 k-points) and 95 s (324 k-points, bands at 21 k-points) on 4 vCPUs (Intel Xeon).", "r²SCAN+SOC single point with band energies, 2 runs (8 atoms, 96 k-points): 85 s (with a search for the band edges over many further k-points) and 3.4 min (bands at 15 k-points) on 16 vCPUs.", "Together these used 11 vCPU-hours."]}}